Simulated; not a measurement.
{"stack_from_the_bottom_up": "W(110) | 3 atomic planes of N-terminated TiN(111) | Cu(111)", "subject": "The electrical resistance and the adhesion of a thin crystalline layer between two conductors, as at the floor of a via in a chip's wiring.", "series": ["W(110) | 3 atomic planes of N-terminated TiN(111) | another conductor (what changes is that conductor, and with it the match of the lattices)", "Cu(111) | 3 atomic planes of N-terminated TiN(111) | another conductor (what changes is that conductor, and with it the match of the lattices)", "Films of N-terminated TiN(111) between W(110) and Cu(111) (what changes is the film's thickness)"], "method": {"structure": "Plane-wave PAW r²SCAN in our DFT code, at 0 K, with a smooth cutoff centred on 510 eV and no spin–orbit coupling. The slab has 136 atoms and 69 Å², with vacuum beyond it and a dipole correction. Its crystals share one plane lattice, at which each bulk was relaxed along the normal. Each lead's outer planes keep that bulk's spacing, and the upper ones move as one block. The rest was relaxed with 12 k-points in the plane and 0.2 eV of Gaussian smearing, without spin.", "search": "The learned potentials PET-MAD-XS and PET-MAD proposed forms, in 495 relaxations and short anneals. Those varied each crystal's translation and twin, and the number of each lead's atoms at its face (by whole formula units), which come from or go to its bulk. 2 of 2 independent searches ended within 0.01 J/m² of PET-MAD's lowest. r²SCAN relaxed 8 forms, and the lowest that kept both leads' crystals whole is given, whose start PET-MAD had put 0.05 J/m² over its own. The faces, their terminations and orientation, and the repeat were chosen, and not searched. The interfaces were kept sharp, so mixing and reaction weren't tried.", "resistance": "Landauer transmission at zero bias between two semi-infinite perfect crystals, from plane-wave PAW DFT in our DFT code, in r²SCAN, PBEsol, LAK (the meta-GGA of Lebeda, Aschebrock and Kümmel) and PBEsol+SOC (with spin–orbit coupling), all on one structure. The junction's potential comes from a slab of 246 atoms, with about 15 Å or more of each crystal, k-points that span 38 Å or more, a Gaussian smearing of 0.1 eV and no search for lower electronic states. Each crystal's potential comes from a bulk run of its own. The plane waves fade out smoothly around 510 eV in r²SCAN, 480 eV in PBEsol, 570 eV in LAK and 480 eV in PBEsol+SOC. The conductance per area, G, is averaged over the electrons' energies at 300 K, with the atoms at rest, and is summed over 74 inequivalent k-points in r²SCAN, on a fixed mesh of 18×8. With G₁ and G₂ the perfect crystals' ballistic conductances, the specific resistance is 1/G − (1/G₁ + 1/G₂)/2, a formula that takes the arriving electrons' directions to be randomised. 1 fΩ m² is 10⁻¹⁵ Ω m².", "adhesion": "The work of adhesion parts two materials. A bare lead is left with a perfect, pure face, for which any atoms come from or go to its bulk, and a film stays on its other side. Each half keeps the stack's plane lattice, and was shaken and relaxed by r²SCAN, with no search for reconstructions. The energies are single points with 26 k-points and 0.15 eV of smearing, extrapolated to none, each with a search for lower electronic states, which tries other magnetic orders in r²SCAN only. PBEsol and RPBE use r²SCAN's structures, scaled evenly to their own mean volume of the two leads."}, "checks_and_errors": {"resistance": "This method missed its lab check. On sharp joins of 27 pairs of elemental metals, the main method differed from the resistances measured in cold, mostly sputtered multilayers by a factor of 1.8 on average, with 16 too high, and several off by over threefold. A magnet counted by a quarter of the sum of its two spins' resistances. Without the 4 pairs that mix most in those samples the mean factor was 1.6. Where two pairs' measurements differ by over 75%, it ordered them rightly 83% of the time. Through a layer of h-BN it was many orders of magnitude under the one measurement, whose transferred sheet may not have been in clean contact. We found no usable measurement for a conducting liner, a residue or a compound's join. As a second code, SIESTA with TBtrans repeated 88 of our smaller junctions in PBEsol, on the same structures and by the same formula. Of those, 53 had a liner or residue, and 81 were drawn at random. It gave no result on 2 more. It hadn't finished 2 more. Our DFT code's whole resistance differed from SIESTA's by a median 1.9%, and by at most 17%.", "adhesion": "Works of adhesion missed our lab check, on 12 similar pairs, nearly all with Cu. Clean cells at 0 K differed from the measurements, most of which were made hot, by 99% of their size on average (10 too high).", "our_tests_of_these_stacks": "In 12 stacks, longer leads with refined k-points moved the resistance by under 4%, but by 9% through graphene. In eight, denser k-points moved the work by under 1%. Relaxing 4 Å more of each lead moved the work by up to 3%, and the resistance by up to 4% in six joins and by 5, 9 and 21% through three crystalline films. In 11 such stacks drawn at random, a search of twice the effort from another seed found a form over 0.01 J/m² lower once, by 0.08 J/m². The match matters more: Mo(001) | TiN(001) | Mo(001) had about three times the resistance and twice the adhesion with Mo[100] along TiN[110], atom for atom, as with their cube axes aligned, at 8:9 cells.", "limits": "The film has no vacancies or grain boundaries, and its atoms are at rest, so it lacks a real film's own resistivity, and its resistance needn't rise with its thickness. A real liner is often amorphous, off its formula or oxidised. A small repeat has no widely spaced misfit dislocations, and fixes the crystals' orientation and strain."}, "layers_in_r²SCAN": {"lower W": {"crystal": "bcc", "surface_cells": 10, "principal_strains_in_the_plane_percent": [-1.1, -2.1], "strain_along_the_normal_percent": 1.3}, "TiN": {"crystal": "rock salt", "surface_cells": 9, "principal_strains_in_the_plane_percent": [-0.3, -1.3], "height_from_its_lowest_atom_to_its_highest_A": 2.4, "mean_and_largest_distance_of_an_atom_from_its_crystal's_site_A": [0.12, 0.23], "least_angle_between_its_closest_rows_of_metal_atoms_and_those_of_the_crystal_below_deg": 0}, "upper Cu": {"crystal": "fcc", "surface_cells": 12, "principal_strains_in_the_plane_percent": [2.2, 1.2], "strain_along_the_normal_percent": -1.2, "least_angle_between_its_closest_rows_of_metal_atoms_and_those_of_the_crystal_below_deg": 29}, "atoms_added_to_the_lower_and_the_upper_lead's_perfect_face": [-1, 0]}, "resistance": {"by_method": {"r²SCAN": {"specific_resistance_fOhm_m2": 7.46, "conductance_per_fOhm_m2": 0.1176, "perfect_crystal's_ballistic_conductance_per_fOhm_m2": {"lower W": 0.842, "upper Cu": 1.12}, "percent_of_channels_reflected": {"lower W": 86.0, "upper Cu": 89.5}, "percent_that_must_reflect_for_want_of_a_channel_at_the_same_wavevector_of_this_cell": {"lower W": 0.0, "upper Cu": 25.0}, "change_in_the_resistance_on_every_other_k_point_percent": -0.1}, "PBEsol": {"specific_resistance_fOhm_m2": 6.25, "conductance_per_fOhm_m2": 0.1379, "perfect_crystal's_ballistic_conductance_per_fOhm_m2": {"lower W": 0.916, "upper Cu": 1.11}, "percent_of_channels_reflected": {"lower W": 84.9, "upper Cu": 87.6}, "percent_that_must_reflect_for_want_of_a_channel_at_the_same_wavevector_of_this_cell": {"lower W": 2.0, "upper Cu": 19.0}, "change_in_the_resistance_on_every_other_k_point_percent": -0.4}, "LAK": {"specific_resistance_fOhm_m2": 8.1, "conductance_per_fOhm_m2": 0.1084, "perfect_crystal's_ballistic_conductance_per_fOhm_m2": {"lower W": 0.742, "upper Cu": 1.12}, "percent_of_channels_reflected": {"lower W": 85.4, "upper Cu": 90.3}, "percent_that_must_reflect_for_want_of_a_channel_at_the_same_wavevector_of_this_cell": {"lower W": 0.0, "upper Cu": 33.0}, "change_in_the_resistance_on_every_other_k_point_percent": 0.0}, "PBEsol+SOC": {"specific_resistance_fOhm_m2": 6.27, "conductance_per_fOhm_m2": 0.136, "perfect_crystal's_ballistic_conductance_per_fOhm_m2": {"lower W": 0.785, "upper Cu": 1.11}, "percent_of_channels_reflected": {"lower W": 82.7, "upper Cu": 87.8}, "percent_that_must_reflect_for_want_of_a_channel_at_the_same_wavevector_of_this_cell": {"lower W": 0.0, "upper Cu": 29.0}, "change_in_the_resistance_on_every_other_k_point_percent": 1.2}}, "range_across_methods_as_percent_of_their_mean": 26.3, "what_it_adds_to_a_via_of_10_by_10_nm_in_r²SCAN_ohm": 74.6}, "adhesion": {"lower W | TiN": {"work_of_adhesion_J_m2": {"r²SCAN": 8.16, "PBEsol": 8.46, "RPBE": 6.78}, "work_functions_of_the_parted_faces_in_r²SCAN_eV": {"lower half": 4.96, "upper half": 7.9}}, "TiN | upper Cu": {"work_of_adhesion_J_m2": {"r²SCAN": 1.87, "PBEsol": 2.14, "RPBE": 0.94}, "work_functions_of_the_parted_faces_in_r²SCAN_eV": {"lower half": 6.81, "upper half": 4.78}}}, "other_low_forms": [{"r²SCAN_energy_over_the_given_form_J_m2": 0.02, "r²SCAN_specific_resistance_fOhm_m2": 7.42}], "with_copper_for_comparison": {"Cu(111) | 3 atomic planes of N-terminated TiN(111) | Cu(111)": {"specific_resistance_fOhm_m2": {"r²SCAN": 2.14, "PBEsol": 1.83, "LAK": 2.37}, "work_of_adhesion_J_m2": {"r²SCAN": 3.61, "PBEsol": 3.61, "RPBE": 2.35}}}, "bonds_and_charges_in_r²SCAN": {"lower W | TiN": {"spacing_of_the_two_first_layers_A": 1.28, "their_ranges_of_heights_A": [0.09, 0.1], "pairs_of_the_two_materials": {"W-N": {"shortest_A": 2.06, "within_2.59_A": {"per_nm2": 39.3, "mean_A": 2.14}}, "W-Ti": {"shortest_A": 2.95, "within_3.48_A": {"per_nm2": 39.3, "mean_A": 3.14}}}, "atoms_at_the_interface": {"lower W": {"W": {"atoms": 9, "mean_bader_charge_e": 0.84}}, "TiN": {"N": {"atoms": 9, "mean_bader_charge_e": -1.67}}}}, "TiN | upper Cu": {"spacing_of_the_two_first_layers_A": 1.78, "their_ranges_of_heights_A": [0.05, 0.12], "pairs_of_the_two_materials": {"N-Cu": {"shortest_A": 1.95, "within_2.44_A": {"per_nm2": 24.7, "mean_A": 2.17}}, "Ti-Cu": {"shortest_A": 2.82, "within_3.32_A": {"per_nm2": 30.6, "mean_A": 3.04}}}, "atoms_at_the_interface": {"TiN": {"N": {"atoms": 9, "mean_bader_charge_e": -1.5}}, "upper Cu": {"Cu": {"atoms": 12, "mean_bader_charge_e": 0.24}}}}, "the leads' deeper relaxed planes": {"lower W": {"W": {"atoms": 20, "mean_bader_charge_e": 0.02}}, "upper Cu": {"Cu": {"atoms": 24, "mean_bader_charge_e": 0.01}}}, "net_bader_charge_e_per_nm2": {"lower W": 11.2, "TiN": -15.6, "upper Cu": 4.3}}, "structure": {"about": "The relaxed slab. Its first 20 atoms and its next 24 are perfect crystal, which the lower and the upper lead continue.", "cell_A": [[5.156, 0.0, 0.0], [-2.4586, 13.3254, 0.0], [0.0, 0.0, 36.0]], "atoms_A": [["W", -1.967, 10.66, 8.771], ["W", 0.365, 11.993, 8.771], ["W", 0.0, 0.0, 8.771], ["W", 2.332, 1.333, 8.771], ["W", -0.492, 2.665, 8.771], ["W", 1.84, 3.998, 8.771], ["W", -0.983, 5.33, 8.771], ["W", 1.349, 6.663, 8.771], ["W", -1.475, 7.995, 8.771], ["W", 0.857, 9.328, 8.771], ["W", -0.555, 9.994, 6.5], ["W", 1.777, 11.327, 6.5], ["W", -1.047, 12.659, 6.5], ["W", 3.744, 0.666, 6.5], ["W", 0.92, 1.999, 6.5], ["W", 3.252, 3.331, 6.5], ["W", 0.429, 4.664, 6.5], ["W", 2.761, 5.996, 6.5], ["W", -0.063, 7.329, 6.5], ["W", 2.269, 8.662, 6.5], ["Cu", -0.327, 7.728, 27.107], ["Cu", 2.251, 7.728, 27.107], ["Cu", 3.52, 5.507, 27.107], ["Cu", 0.942, 5.507, 27.107], ["Cu", 2.211, 3.286, 27.107], ["Cu", -0.367, 3.286, 27.107], ["Cu", 0.902, 1.065, 27.107], ["Cu", 3.48, 1.065, 27.107], ["Cu", 2.291, 12.17, 27.107], ["Cu", -0.287, 12.17, 27.107], ["Cu", 0.982, 9.949, 27.107], ["Cu", -1.596, 9.949, 27.107], ["Cu", 3.543, 6.993, 29.146], ["Cu", 0.965, 6.993, 29.146], ["Cu", 2.234, 4.772, 29.146], ["Cu", -0.344, 4.772, 29.146], ["Cu", 0.925, 2.551, 29.146], ["Cu", 3.503, 2.551, 29.146], ["Cu", 4.773, 0.33, 29.146], ["Cu", 2.195, 0.33, 29.146], ["Cu", 1.005, 11.435, 29.146], ["Cu", -1.573, 11.435, 29.146], ["Cu", -0.304, 9.214, 29.146], ["Cu", 2.274, 9.214, 29.146], ["W", -0.856, 12.921, 15.624], ["W", 4.146, 1.06, 15.639], ["W", 1.571, 2.53, 15.661], ["W", 4.206, 4.011, 15.67], ["W", 1.73, 5.526, 15.658], ["W", -0.695, 7.029, 15.627], ["W", 1.967, 8.513, 15.576], ["W", -0.689, 9.995, 15.594], ["W", 1.799, 11.456, 15.613], ["W", 0.375, 12.006, 13.337], ["W", 0.045, 0.004, 13.317], ["W", 2.402, 1.328, 13.298], ["W", -0.415, 2.653, 13.297], ["W", 1.905, 3.989, 13.307], ["W", -0.969, 5.328, 13.281], ["W", 1.309, 6.665, 13.256], ["W", 3.612, 7.994, 13.287], ["W", 0.792, 9.328, 13.317], ["W", 3.156, 10.668, 13.339], ["W", 1.77, 11.326, 11.052], ["W", -1.043, 12.653, 11.048], ["W", 3.757, 0.657, 11.043], ["W", 0.935, 1.991, 11.044], ["W", 3.264, 3.326, 11.039], ["W", 0.437, 4.66, 11.028], ["W", 2.762, 6.002, 11.027], ["W", -0.076, 7.344, 11.03], ["W", 2.249, 8.678, 11.036], ["W", -0.572, 10.001, 11.049], ["N", 0.051, 5.452, 16.91], ["N", 2.684, 6.984, 16.865], ["N", 0.162, 8.453, 16.849], ["N", 2.739, 9.97, 16.884], ["N", 0.073, 11.471, 16.906], ["N", 2.597, 12.896, 16.928], ["N", 2.498, 1.045, 16.934], ["N", -0.115, 2.523, 16.946], ["N", 2.515, 3.953, 16.937], ["Ti", 0.868, 4.019, 18.341], ["Ti", 3.475, 5.492, 18.118], ["Ti", 0.899, 6.974, 18.297], ["Ti", 3.481, 8.46, 18.297], ["Ti", 0.927, 9.945, 18.108], ["Ti", -1.645, 11.421, 18.324], ["Ti", 0.929, 12.903, 18.351], ["Ti", 0.812, 1.054, 18.136], ["Ti", 3.413, 2.541, 18.362], ["N", 1.781, 5.504, 19.215], ["N", -0.817, 6.957, 19.195], ["N", 1.774, 8.489, 19.2], ["N", -0.738, 9.93, 19.199], ["N", 1.776, 11.372, 19.221], ["N", -0.814, 12.927, 19.239], ["N", 4.285, 1.045, 19.246], ["N", 1.657, 2.491, 19.248], ["N", 4.263, 4.057, 19.247], ["Cu", -1.534, 9.922, 21.006], ["Cu", 0.935, 9.932, 20.93], ["Cu", 2.156, 7.796, 21.005], ["Cu", -0.423, 7.609, 21.01], ["Cu", 1.004, 5.489, 21.021], ["Cu", 3.477, 5.475, 20.936], ["Cu", -0.463, 3.344, 21.032], ["Cu", 2.113, 3.174, 21.037], ["Cu", 3.532, 1.037, 21.048], ["Cu", 0.855, 1.049, 20.953], ["Cu", -0.39, 12.233, 21.031], ["Cu", 2.196, 12.054, 21.022], ["Cu", 2.241, 9.225, 23.009], ["Cu", -0.323, 9.164, 23.009], ["Cu", 0.923, 6.973, 23.031], ["Cu", 3.462, 6.963, 23.01], ["Cu", -0.374, 4.788, 23.02], ["Cu", 2.215, 4.725, 23.023], ["Cu", 3.459, 2.527, 23.048], ["Cu", 0.843, 2.521, 23.031], ["Cu", 2.16, 0.34, 23.031], ["Cu", 4.756, 0.275, 23.028], ["Cu", -1.617, 11.403, 23.037], ["Cu", 0.924, 11.404, 23.02], ["Cu", 0.957, 8.461, 25.069], ["Cu", 3.528, 8.459, 25.061], ["Cu", -0.364, 6.245, 25.071], ["Cu", 2.217, 6.234, 25.072], ["Cu", 3.497, 4.021, 25.074], ["Cu", 0.911, 4.018, 25.069], ["Cu", 2.173, 1.801, 25.079], ["Cu", 4.755, 1.787, 25.079], ["Cu", -1.58, 12.898, 25.076], ["Cu", 0.99, 12.898, 25.07], ["Cu", 2.253, 10.682, 25.072], ["Cu", -0.321, 10.67, 25.073]]}, "run_times": ["r²SCAN relaxation of a bulk crystal, in our DFT code, 3 runs (1 to 2 atoms): 4 to 5 s each on 8 vCPUs (AMD EPYC).", "r²SCAN relaxation of the bulk crystals on their common plane lattice, in our DFT code (2 atoms): 162 s on 16 vCPUs (Intel Xeon 6975P-C).", "search for the stack's forms with the learned potentials PET-MAD-XS and PET-MAD, 2 runs (136 atoms): 940 to 1,491 s each on 16 vCPUs (AMD EPYC, Intel Xeon).", "r²SCAN relaxation of the stack, in our DFT code, 8 runs (133 to 136 atoms): 404 to 7,115 s each on 16 vCPUs (AMD EPYC, AMD EPYC 9755, Intel Xeon, Intel Xeon 6975P-C, Intel Xeon Platinum 8488C).", "r²SCAN single point of a strained bulk crystal, in our DFT code, 2 runs (1 atoms): 77 to 91 s each on 16 vCPUs (Intel Xeon Platinum 8259CL, Intel Xeon Platinum 8488C).", "r²SCAN single point, in our DFT code, 2 runs (136 atoms): 1,500 to 2,208 s each on 32 vCPUs (Intel Xeon).", "r²SCAN relaxation of one of the parted halves, in our DFT code, 4 runs (50 to 87 atoms): 65 to 481 s each on 16 vCPUs (AMD EPYC, Intel Xeon).", "r²SCAN single point, in our DFT code, 4 runs (50 to 87 atoms): 472 to 3,094 s each on 16 vCPUs (AMD EPYC, Intel Xeon).", "PBEsol relaxation of a bulk crystal, in our DFT code (1 atoms): 8 s on 16 vCPUs (AMD EPYC).", "PBEsol relaxation of a bulk crystal, in our DFT code (1 atoms): 6 s on 8 vCPUs (AMD EPYC).", "PBEsol single point, in our DFT code, 4 runs (50 to 87 atoms): 700 to 849 s each on 16 vCPUs (Intel Xeon).", "RPBE relaxation of a bulk crystal, in our DFT code (1 atoms): 7 s on 16 vCPUs (AMD EPYC).", "RPBE relaxation of a bulk crystal, in our DFT code (1 atoms): 6 s on 8 vCPUs (AMD EPYC).", "RPBE single point, in our DFT code, 3 runs (50 to 87 atoms): 329 to 1,662 s each on 16 vCPUs (AMD EPYC, Intel Xeon).", "PBEsol single point, in our DFT code (136 atoms): 632 s on 32 vCPUs (AMD EPYC).", "RPBE single point, in our DFT code, 2 runs (76 to 136 atoms): 227 to 730 s each on 32 vCPUs (AMD EPYC).", "PBEsol single point of a strained bulk crystal, in our DFT code (1 atoms): 25 s on 16 vCPUs (AMD EPYC).", "RPBE single point of a strained bulk crystal, in our DFT code (1 atoms): 58 s on 16 vCPUs (Intel Xeon).", "RPBE single point, in our DFT code, in which at least one calculation stopped for want of memory: 957 s on 16 vCPUs (Intel Xeon).", "r²SCAN transmission in our DFT code, in which at least one calculation stopped for want of memory, 2 runs (246 atoms): 841 to 1,628 s each on 32 vCPUs (AMD EPYC).", "r²SCAN transmission in our DFT code, 2 runs (246 atoms): 1,897 to 5,781 s each on 32 vCPUs (Intel Xeon).", "PBEsol transmission in our DFT code, in which at least one calculation stopped for want of memory (246 atoms): 671 s on 32 vCPUs (AMD EPYC).", "PBEsol transmission in our DFT code (246 atoms): 1,769 s on 32 vCPUs (AMD EPYC).", "LAK transmission in our DFT code, in which at least one calculation stopped for want of memory (246 atoms): 1,080 s on 32 vCPUs (Intel Xeon).", "LAK transmission in our DFT code (246 atoms): 3,260 s on 32 vCPUs (AMD EPYC).", "transmission in our DFT code, with no result as it ran out of memory: 230 s on one H100.", "PBEsol+SOC transmission in our DFT code, in which at least one calculation stopped for want of memory: 3 s on 32 vCPUs (AMD EPYC).", "PBEsol+SOC transmission in our DFT code (246 atoms): 1,092 s on one H100."]}